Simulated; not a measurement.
{"formula": "La2Ta3O8S2", "space_group": "Pnnm", "property": "point defect", "of": {"defect": "N on O's site", "site": ["O", "4g", 0.1332, 0.554, 0]}, "method": {"name": "DD-RSH-CAM supercell at one k-point, with the atoms held where r²SCAN left them after a search in PBEsol, and corrected for its size", "program": "VASP 6.6.1, with our DFT code for the band gap and the permittivities, and pydefect 0.10.1 for the correction", "known_error": "Four deep acceptors' levels were 0.4 to 1.2 eV deeper than measured."}, "notes": ["Charges from +1 to −1 were calculated, in a supercell of 120 atoms whose images lie 12.5 Å apart. There, at one mean-value k-point, away from Γ, VASP relaxed eleven defect structures with PBEsol, and then, with r²SCAN, the best at each charge that the defect held. A relaxation stops, often at its first step in the second functional, once it is predicted to gain under 4 meV more in the first or 8 meV in the second, and that gain is counted. One that runs out of steps may have up to 50 meV left. The size correction (after Kumagai and Oba) uses a static permittivity of 17 to 29 by axis. Of three sites it is on the one that is lowest at a charge of −1, by 0.16 and 0.37 eV in PBEsol. Its other charges were started only there, and on another site its levels may differ. Of the five sites that O has, only three were calculated.", "Only the nearest neighbours are listed, so longer bonds may be left out.", "The remaining notes are on the crystal's structure and ground state.", "The gap in r²SCAN is typically 20 to 30% too narrow, by our tests."], "caution": "Some of these results are doubtful; see the notes after them.", "values": {"host_band_gap_eV": 2.34, "stable_charges": null, "transition_levels": [{"charges": "0/-1", "above_valence_band_eV": null, "below_conduction_band_eV": null}]}, "structure": {"cell": {"a": 9.893, "b": 11.83, "c": 7.657}, "sites": [["La", "4g", 0.2055, 0.3353, 0], ["La", "4g", 0.2713, 0.8449, 0], ["Ta", "4e", 0, 0, 0.287], ["Ta", "8h", 0.1365, 0.5809, 0.2502], ["O", "4g", 0.1332, 0.554, 0], ["O", "4g", 0.3493, 0.0498, 0], ["O", "8h", 0.0558, 0.3976, 0.2559], ["O", "8h", 0.1969, 0.9756, 0.2656], ["O", "8h", 0.2129, 0.7226, 0.25], ["S", "4g", 0.0195, 0.1327, 0], ["S", "4g", 0.4822, 0.6536, 0]], "relaxed_in": "r²SCAN", "starting_structure": "a calculated one from the Materials Project"}, "ground_state": {"method": "r²SCAN", "program": "our DFT code", "energy_above_hull_meV_per_atom": 0, "magnetic_order": "none"}, "notes_on_the_results": {"notes": ["VASP then ran DD-RSH-CAM on four of the defect's structures and on the perfect cell, with the atoms held. Those are the states that were stable in r²SCAN or might become so, and the hybrid hasn't tested any other charge. The valence-band top is the perfect cell's highest level, moved by r²SCAN's step from its k-point to the true top, and the gap of 2.3 eV is DD-RSH-CAM's by our DFT code. These values leave out spin–orbit coupling, which narrows the ground state's gap by 0.02 eV. DD-RSH-CAM's share of exact exchange falls from 100% at short range to 18% at long range, which is the inverse of the crystal's electronic permittivity, and is half way between at 0.4 Å. Where a band edge is made of d levels whose shell isn't full, DD-RSH-CAM's gap can be far too wide: by 1 to 3 eV in the monoxides from MnO to NiO (Liu et al., 2020, J. Phys.: Condens. Matter 32, 015502). In our tests it is 0.7 eV too wide in TiO₂, whose shell is empty, and in LiCoO₂, whose cobalt has no moment, it is 6.5 eV where HSE06 gives 4.2.", "The study in r²SCAN has these doubts. A hole traps itself beside it by 0.66 eV, and in the perfect crystal by at least 0.54 eV, so the defect hardly binds it, and the energy and levels at a charge of 0 aren't counted. The hybrid ran only on its structures, so a level beside a charge of 0 isn't settled here either.", "A charge of +1 isn't counted, since its last carriers may belong to the host, and stay near the defect only in so small a cell. But it may be a real state of the defect.", "As the Fermi level rises through the gap, the defect's charge seems to go from +1 to 0, then −1. (+1/0) isn't settled, and came out 0.31 eV above the valence-band top and 2.03 eV below the conduction-band bottom. (0/−1) isn't settled, and came out 0.82 eV above the valence-band top and 1.52 eV below the conduction-band bottom.", "Counting from the valence-band top, the study from r²SCAN's energies, in HSE06's gap of 1.8 eV, has (0/−1) at 0.66 eV. That puts (0/−1) 1.14 eV below HSE06's conduction-band bottom. That study's energy at a charge of 0 isn't plain r²SCAN's, whose self-interaction tends to spread a carrier. The trapped hole's energy is taken from its orbital, as calculated in the same structure without that carrier. Not all of that study's levels are settled.", "At a charge of −1, it has 2 Ta at 1.90 Å, where O had 2 Ta at 1.94 Å. At a charge of 0, with one unpaired electron and 85% of the atoms' spin on two Ta, it has 2 Ta at 1.90 Å, where O had 2 Ta at 1.94 Å. At a charge of +1, it has 2 Ta at 1.90 Å, where O had 2 Ta at 1.94 Å.", "With self-interaction taken out, the study in r²SCAN traps a hole 0.66 eV from the valence-band top, at a charge of 0. Methods can differ by half an eV or more on such a carrier, even on one structure.", "No starting structure put a second hole into the first one's distortion, so a state with two may lie lower than any here, which would deepen its level or add one."]}, "run_times": {"this_property": ["Our DFT code, r²SCAN DFPT permittivity and Born charges with their ground state (60 atoms, 24 k-points, further k-points of its own for the field's response): 3.2 min on 16 vCPUs (AMD EPYC).", "Our DFT code, RPA@r²SCAN dielectric matrix at one q-point with its ground state (60 atoms, 1 k-point, 3,738 empty bands, 100 eV screening cutoff): 4.5 min on 16 vCPUs (AMD EPYC).", "Our DFT code, DD-RSH-CAM single point (60 atoms, 12 k-points): 9.6 min on 32 vCPUs (AMD EPYC).", "Our DFT code, DD-RSH-CAM's screened stand-in single point with band energies (60 atoms, 12 k-points, bands at 2 k-points): 7.3 min on 32 vCPUs (Intel Xeon).", "Our DFT code, r²SCAN single point (60 atoms, 12 k-points): 35 s on 4 vCPUs (AMD EPYC).", "Our DFT code, HSE06 single point with band energies (60 atoms, 12 k-points, bands at 2 k-points): 12 min on 32 vCPUs (AMD EPYC).", "Our DFT code, r²SCAN single point with band energies (60 atoms, 24 k-points, bands at 4 k-points): 19 s on 16 vCPUs (AMD EPYC).", "Our DFT code, r²SCAN DFPT Γ-point phonons, permittivity and Born charges with their ground state (60 atoms, 24 k-points, further k-points of its own for the field's response): 13 min on 16 vCPUs (Intel Xeon).", "pydefect, finite-size charge corrections, 24 runs: 2 to 5 s each on 4 vCPUs, summing to 71 s.", "Its runs, timed or not, include those on the perfect crystal, and the semilocal search for the defect's structures."]}}